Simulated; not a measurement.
{"formula": "Ca5Zn2Al", "space_group": "I4/mcm", "property": "electric field gradients and quadrupole couplings", "method": {"name": "r²SCAN", "program": "dft", "known_error": "These runs use the DFT code's usual PAW data, as the ground state did."}, "notes": ["The gradients are for atoms at rest. Vzz is the tensor's principal value of largest size. A coupling is the size of eQVzz/h, for the isotope's tabulated quadrupole moment Q (Stone, IAEA, INDC(NDS)-0833, 2021). A site's number counts its element's sites in the structure's order.", "The gradients are those of the magnetic state, whose order, uneven filling of the orbitals or slight distortion can give a site a gradient or an asymmetry that the structure's symmetry forbids. Where it makes a site's atoms differ, the largest is given. An NQR line leaves out the hyperfine field of that order, which would split it."], "caution": "Some of these results are doubtful; see the notes after them.", "values": {"sites": {"Ca1": {"Vzz_1e21_V_per_m2": 0.68, "asymmetry": 0.0, "isotope": "43Ca", "quadrupole_coupling_size_MHz": 0.668, "highest_NQR_line_MHz": 0.143}, "Ca2": {"Vzz_1e21_V_per_m2": 1.38, "asymmetry": 0.04, "isotope": "43Ca", "quadrupole_coupling_size_MHz": 1.36, "highest_NQR_line_MHz": 0.291}, "Zn": {"Vzz_1e21_V_per_m2": -1.7, "asymmetry": 0.7, "isotope": "67Zn", "quadrupole_coupling_size_MHz": 5.01, "highest_NQR_line_MHz": 1.39}, "Al": {"Vzz_1e21_V_per_m2": 0.83, "asymmetry": 0.0, "Vzz_axis": "along c", "isotope": "27Al", "quadrupole_coupling_size_MHz": 2.96, "highest_NQR_line_MHz": 0.887}}}, "structure": {"cell": {"a": 7.914, "c": 15.237}, "sites": [["Ca", "4c", 0, 0, 0], ["Ca", "16l", 0.1763, 0.6763, 0.1459], ["Zn", "8h", 0.3896, 0.8896, 0], ["Al", "4a", 0, 0, 0.25]], "relaxed_in": "r²SCAN", "starting_structure": "a calculated one from the Alexandria database"}, "ground_state": {"method": "r²SCAN", "program": "dft", "energy_above_hull_meV_per_atom": 0, "magnetic_order": "ferrimagnetic"}, "notes_on_the_results": {"notes": ["By Löwdin's projections in the DFT code, Al's p orbital along the axis of Vzz holds 1.01 electrons, and the two across it 1.07 each on average. These counts move charge from anions to cations, so they compare only between sites with like neighbours, and to about 0.03 electron. In our tests an imbalance of under 0.2 electron followed the gradient poorly.", "At Ca1, Ca2 and Zn, a coarser mesh of k-points may change the gradient by up to a quarter, or by 0.04 × 10²¹ V/m² where it is small.", "The remaining notes are on the crystal's structure and ground state.", "DFT often gives a metal weak moments that the real one lacks, so this one's may not be real."]}, "run_times": {"this_property": ["r²SCAN single point with electric field gradients (16 atoms, 432 k-points, spin-polarised): 9.1 min on 4 vCPUs (Intel Xeon).", "r²SCAN single point with electric field gradients on a coarser k-mesh as a check (16 atoms, 200 k-points, spin-polarised): 3.2 min on 4 vCPUs (Intel Xeon).", "r²SCAN single point, 2 runs (16 atoms, 200 k-points, spin-polarised): 59 s each on 16 vCPUs (AMD EPYC).", "Together these used 81 vCPU-minutes."]}}